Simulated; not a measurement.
{"formula": "SbOF", "space_group": "P2_1/m", "property": "effective masses", "method": {"name": "r²SCAN+rVV10 without spin–orbit coupling or phonons, as the bare bands' conductivity masses, averaged over each edge's carriers at 300 K", "program": "The DFT code and BoltzTraP2 26.3.1", "known_error": "In our tests against HSE06 with spin–orbit coupling, r²SCAN's mean masses were 8% off for the electrons of 12 semiconductors and 13% off for the holes of nine, which were mostly too light."}, "notes": ["A carrier's mass is the harmonic mean over directions.", "The distance to the next band is the least at one k-point, among the states within 0.1 eV of the edge.", "Spin–orbit coupling on its heavy atoms can change the masses markedly.", "Coordinates of k are in the reciprocal axes of the conventional cell.", "The remaining notes are on the crystal's structure and ground state.", "The gap in r²SCAN+rVV10 is typically 20 to 30% too narrow, by our tests."], "caution": "The crystal's structure or ground state is in some doubt; see the notes after the results.", "values": {"electron_mass_mₑ": 1.1, "electron_masses_by_direction_mₑ": {"along a": 0.49, "normal to the ab plane": 2.5, "along b": 4.0}, "electron_density_of_states_mass_mₑ": 4.7, "effective_density_of_conduction_states_at_300_K_per_cm3": 2.6e+20, "conduction_bottom_at": "near k = (0.5, 0.4, −0.5)", "distance_to_the_next_conduction_band_eV": 0.0, "hole_mass_mₑ": 0.93, "hole_masses_by_direction_mₑ": {"at 15° from [101]": 0.55, "along b": 0.83, "at 7° from [10−1]": 4.9}, "hole_density_of_states_mass_mₑ": 1.3, "effective_density_of_valence_states_at_300_K_per_cm3": 3.6e+19, "valence_top_at": "zone-boundary point k = (0.5, 0, −0.5)", "distance_to_the_next_valence_band_eV": 1.45}, "structure": {"cell": {"a": 4.959, "b": 4.087, "c": 5.608, "beta": 116.84}, "sites": [["Sb", "2e", 0.1501, 0.25, 0.2639], ["O", "2e", 0.9636, 0.25, 0.8643], ["F", "2e", 0.7661, 0.25, 0.2862]], "relaxed_in": "r²SCAN+rVV10", "starting_structure": "a calculated one from the Alexandria database"}, "ground_state": {"method": "r²SCAN+rVV10", "program": "dft", "energy_above_hull_meV_per_atom": 21, "magnetic_order": "none"}, "notes_on_the_results": {"notes": ["The remaining notes are on the crystal's structure and ground state.", "The crystal's relaxation moved far from the starting structure.", "The crystal lies 21 meV per atom above another structure of this formula, a measured one (COD 1528321) in space group Pnma."]}, "run_times": {"this_property": ["r²SCAN+rVV10 single point with band energies, 2 runs (6 atoms, 100 k-points): 5 s (bands at 1 k-point) and 10 s (bands at 150 k-points) on 4 vCPUs (Intel Xeon).", "r²SCAN+rVV10 single point with band energies, 4 runs (6 atoms, 100 k-points): from 5 s (bands at 295 k-points) to 7 s (bands at 266 k-points) on 16 vCPUs (Intel Xeon), summing to 22 s.", "BoltzTraP2, band interpolation and Boltzmann transport (6 atoms, 3 bands, 675 irreducible k-points): 11 s on 4 vCPUs (AMD EPYC).", "Together these used 7.6 vCPU-minutes."]}}